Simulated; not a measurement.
{"formula": "CrSiF6", "space_group": "P-1", "property": "surface energy and band edges", "of": {"face": "(1 0 -1)", "termination": "F, with F at 1.13 Å and F at 1.22 Å beneath it as cut"}, "method": {"name": "r²SCAN+U (U = 1 eV on Cr) on a slab, with HSE06 for the band edges that are marked so", "program": "dft", "known_error": "Magnets with a gap are untested, and on ten faces of other crystals ionisation energies were on average 0.8 eV too low in r²SCAN and 0.4 eV off in HSE06, and up to 1.7 and 1.1 too low. No slab in those tests had a U."}, "notes": ["The slab was started in the crystal's magnetic order, and no other was tried at the face.", "The band edges are the crystal's own, and leave out the face's states in the gap.", "The moments are sizes, for each element's outermost atoms, however deep those lie. Each is within a sphere whose radius is about 0.4 of its atom's shortest bond, so a change in that bond at the face changes the value by that alone.", "The cut breaks 7.5 Cr–F (2.02 Å) bonds per nm², for the two new faces together.", "The slab is bare and stoichiometric. A learned potential (PET-OMat) chose its cut and starting positions, from which r²SCAN+U relaxed it, with its middle held. A reconstruction may have been missed.", "The remaining notes are on the crystal's structure and ground state.", "In our tests on five chlorides and bromides, the gap in r²SCAN with a U was up to 1.5 eV too narrow. We have tested no fluoride, whose gap may be several eV too narrow.", "r²SCAN+U can choose the wrong magnetic order, or give one to a crystal that really has none."], "caution": "Some of these results are doubtful; see the notes after them.", "values": {"surface_energy_J_per_m2": 0.35, "ionisation_energy_eV": 5.65, "electron_affinity_eV": 3.61, "ionisation_energy_hse06_eV": 6.68, "electron_affinity_hse06_eV": 2.52, "gap_at_face_eV": 1.08, "empty_surface_states_below_conduction_bottom_eV": 0.96, "tensile_surface_stress_averaged_over_directions_N_per_m": 1.8, "outer_atoms_move_out_from_slab_middle_A": {"F": 0.07}, "moment_within_spheres_of_topmost_atoms_μB": {"Cr": 3.12}, "their_moment_within_spheres_in_the_crystal_μB": {"Cr": 3.19}}, "structure": {"cell": {"a": 4.834, "b": 5.013, "c": 5.143, "alpha": 63.45, "beta": 89.63, "gamma": 61.05}, "sites": [["Cr", "1a", 0, 0, 0], ["Si", "1f", 0.5, 0, 0.5], ["F", "2i", 0.1585, 0.1215, 0.2668], ["F", "2i", 0.2664, 0.1283, 0.7222], ["F", "2i", 0.4265, 0.4043, 0.2934]], "relaxed_in": "r²SCAN+U (U = 1 eV on Cr)", "starting_structure": "a calculated one from the Alexandria database", "slab": {"atoms": 40, "thickness_A": 17.5, "surface_cell": {"a": 5.01, "b": 5.36, "gamma": 94.0}}}, "ground_state": {"method": "r²SCAN+U", "program": "dft", "energy_above_hull_meV_per_atom": 0, "magnetic_order": "ferromagnetic", "kind_of_order_is_decided_in_this_method": false}, "notes_on_the_results": {"notes": ["In HSE06 the crystal and the slab may have their open shells in different states, so its band edges are less sure.", "In the slab's middle, the orbitals that have a U started from the crystal's own filling. Near its faces they went on from a thinner slab's, which had started from that too. The free atoms were slightly shaken. Some or all of the outer Cr ions ended in another filling than the crystal's. The outer ions' other fillings weren't searched, and one may lie lower.", "The remaining notes are on the crystal's structure and ground state.", "The lowest calculated mixture of competing phases rests on the fitted energy of Cr, with which that metal's compounds are usually off by 0.1 eV for each of its atoms, and seldom by over 0.3. Alloys and other metal-rich compounds of Cr are left out in r²SCAN+U, and one of them might lower the mixture.", "The magnetic order is undecided, since the lowest states are too close to rank with confidence.", "The gap depends on the order: in r²SCAN+U and on the same k-points, another state, with opposed spins and no net moment, has a gap that is 0.07 eV wider."]}, "run_times": {"this_property": ["The learned potential PET-OMat, first guess at the structure, which DFT may not use (8 atoms): 8 s on 4 vCPUs (AMD EPYC).", "The learned potential PET-OMat, screening and relaxations of candidate slabs, 3 runs (at most 96 atoms): from 48 s (1 face) to 3.0 min (14 faces) on 16 vCPUs, summing to 5.0 min.", "r²SCAN+U relaxation in a fixed cell, 8 runs (spin-polarised): from 12 s (8 atoms, 140 k-points, 5 steps) to 85 s (40 atoms, 16 k-points, cell with vacuum, 6 steps) on 16 vCPUs, summing to 5.5 min.", "r²SCAN+U single point, 4 runs (spin-polarised): from 13 s (8 atoms, 112 k-points) to 55 s (24 atoms, 9 k-points, cell with vacuum) on 4 vCPUs (Intel Xeon), summing to 1.7 min.", "r²SCAN+U single point, 6 runs (spin-polarised, cell with vacuum): from 17 s (24 atoms, 9 k-points) to 1.9 min (40 atoms, 20 k-points) on 16 vCPUs (Intel Xeon), summing to 4.6 min.", "r²SCAN+U single point with band energies, 2 runs (40 atoms, bands at 38 k-points, spin-polarised, cell with vacuum): 87 s (16 k-points) and 2.0 min (20 k-points) on 16 vCPUs (Intel Xeon).", "r²SCAN+U single point with band energies (8 atoms, 80 k-points, bands at 1 k-point, spin-polarised): 13 s on 4 vCPUs (Intel Xeon).", "HSE06 single point with band energies (8 atoms, 80 k-points, bands at 2 k-points, spin-polarised): 21 s on 16 vCPUs (Intel Xeon).", "HSE06 single point, 2 runs (24 atoms, 9 k-points, spin-polarised, cell with vacuum): 7.6 to 11 min each on 16 vCPUs.", "Together these used 10 vCPU-hours.", "These runs were for 3 cuts of its faces together."]}}